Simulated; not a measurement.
{"formula": "SrAuTeO6", "space_group": "C2", "property": "altermagnetism and spin splitting", "method": {"name": "r²SCAN", "program": "dft", "known_error": "Its classing of a given order agreed with a second analysis for all 137 antiferromagnets in our tests, so it is as sure as the calculated order and structure."}, "notes": ["The values leave out spin–orbit coupling.", "The remaining notes are on the crystal's structure and ground state.", "r²SCAN can choose the wrong magnetic order, or give one to a crystal that really has none."], "caution": "The crystal's structure or ground state is in some doubt; see the notes after the results.", "values": {"is_altermagnet": false, "largest_spin_moment_within_a_sphere_μB": 0.32}, "structure": {"cell": {"a": 5.429, "b": 9.096, "c": 5.359, "beta": 91.46}, "sites": [["Sr", "2a", 0, 0, 0], ["Au", "2b", 0, 0.6715, 0.5], ["Te", "2b", 0, 0.3366, 0.5], ["O", "4c", 0.129, 0.5008, 0.7012], ["O", "4c", 0.1546, 0.2026, 0.725], ["O", "4c", 0.1963, 0.8279, 0.6903]], "relaxed_in": "r²SCAN", "starting_structure": "a calculated one from the Alexandria database"}, "ground_state": {"method": "r²SCAN", "program": "dft", "energy_above_hull_meV_per_atom": 78, "magnetic_order": "antiferromagnetic"}, "notes_on_the_results": {"notes": ["In the calculated order, spins are opposed in half of the Au–Au pairs at 5.30 Å and in none at 5.36 Å. The real crystal's pattern can be another.", "It isn't an altermagnet, since a translation takes one spin's atoms to the other's, which makes the two spins' bands the same at every k-point. None of the orders that were searched is one.", "The remaining notes are on the crystal's structure and ground state.", "Without a U, the gap in r²SCAN of a compound with moments on an open d shell can be several times too narrow."]}}